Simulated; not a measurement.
{"formula": "CaAu2", "space_group": "Imma", "property": "surface energy and work function", "of": {"face": "(0 1 1)", "termination": "Au, with CaAu at 0.94 Å beneath it as cut"}, "method": {"name": "r²SCAN on a slab", "program": "dft", "known_error": "In our r²SCAN tests, work functions were 0.2 eV too low on average and up to 0.7 (37 faces of 16 crystals), and five elements' mean surface energies within 21% of measurement; compounds' are untested."}, "notes": ["The surface stress is rough: in our test on one face of a metal, it went from 0.8 to 1.9 N/m with the mesh and the thickness.", "The cut breaks 24.0 Ca–Au (3.21 to 3.48 Å), 12.0 Au–Au (2.71 to 2.97 Å) and 4.0 Ca–Ca (3.61 Å) bonds per nm², for the two new faces together.", "The slab is bare and stoichiometric. A learned potential (PET-OMat) chose its cut and starting positions, from which r²SCAN relaxed it. A reconstruction may have been missed, and no other thickness was tried.", "The values leave out spin–orbit coupling."], "caution": "The crystal's structure or ground state is in some doubt; see the notes after the results.", "structure": {"cell": {"a": 4.599, "b": 7.076, "c": 8.244}, "sites": [["Ca", "4e", 0, 0.25, 0.0423], ["Au", "8h", 0, 0.04, 0.6608]], "relaxed_in": "r²SCAN", "starting_structure": "a measured one from the Crystallography Open Database", "slab": {"atoms": 18, "thickness_A": 16.1, "surface_cell": {"a": 4.6, "b": 5.9, "gamma": 67.1}}}, "values": {"surface_energy_J_per_m2": 0.73, "work_function_eV": 3.77, "tensile_surface_stress_averaged_over_directions_N_per_m": 0.4, "outer_atoms_move_out_from_slab_middle_A": {"Au": -0.29}}, "ground_state": {"method": "r²SCAN", "program": "dft", "energy_above_hull_meV_per_atom": 0, "magnetic_order": "none"}, "notes_on_the_results": {"notes": ["Another cut of this face gives 0.76 J/m².", "The remaining notes are on the crystal's structure and ground state.", "Learned potentials relaxed some other structures of this formula and put them higher, and DFT didn't calculate them, so one may still be lower."]}, "run_times": {"this_property": ["The learned potential PET-OMat, first guess at the structure, which DFT may not use (6 atoms): 11 s on 4 vCPUs (AMD EPYC).", "The learned potential PET-OMat, screening and relaxations of candidate slabs, 4 runs (at most 112 atoms): from 42 s (1 face) to 2.6 min (12 faces) on 16 vCPUs (AMD EPYC), summing to 4.9 min.", "r²SCAN relaxation in a fixed cell, 6 runs (cell with vacuum, 4 steps): from 26 s (18 atoms, 64 k-points) to 50 s (24 atoms, 48 k-points) on 16 vCPUs (AMD EPYC), summing to 3.6 min.", "r²SCAN single point, 9 runs: from 18 s (6 atoms, 1,536 k-points) to 1.8 min (24 atoms, 96 k-points, cell with vacuum) on 16 vCPUs (AMD EPYC), summing to 6.6 min.", "Together these used 4.1 vCPU-hours.", "These runs were for 6 cuts of its faces together."]}}